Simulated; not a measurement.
{"formula": "Sr2Zn2O2SeS", "space_group": "P3m1", "property": "point defect", "of": {"defect": "interstitial H"}, "method": {"name": "HSE06 supercell at one k-point, with the atoms held where r²SCAN left them after a search in PBEsol, and corrected for its size", "program": "VASP 6.6.1, with our DFT code for the band gap and the permittivities, and pydefect 0.10.1 for the correction", "known_error": "Hydrogen's levels were 0.09 eV from measured ones on average in eight semiconductors, though in wide gaps it came out deep where a shallow state is also seen."}, "notes": ["Charges from +1 to −1 were calculated, in a supercell of 56 atoms whose images lie 10.5 Å apart. There, at one mean-value k-point, away from Γ, VASP relaxed 14 defect structures with PBEsol, and then, with r²SCAN, the best at each charge that the defect held. A relaxation stops, often at its first step in the second functional, once it is predicted to gain under 4 meV more in the first or 8 meV in the second, and that gain is counted. One that runs out of steps may have up to 50 meV left. The size correction (after Kumagai and Oba) uses a static permittivity of 9.2 to 10.9 by axis.", "Only its likeliest places were calculated, so a lower one may have been missed. Only the nearest neighbours are listed, so longer bonds may be left out.", "The remaining notes are on the crystal's structure and ground state.", "The gap in r²SCAN is typically 20 to 30% too narrow, by our tests."], "caution": "Some of these results are doubtful; see the notes after them.", "values": {"host_band_gap_eV": 3.1, "stable_charges": [1, -1], "transition_levels": [{"charges": "+1/-1", "above_valence_band_eV": 2.48, "below_conduction_band_eV": 0.62}]}, "structure": {"cell": {"a": 3.968, "c": 11.684}, "sites": [["Sr", "1a", 0, 0, 0], ["Sr", "1b", "1/3", "2/3", 0.4887], ["Zn", "1c", "2/3", "1/3", 0.2643], ["Zn", "1c", "2/3", "1/3", 0.7754], ["O", "1c", "2/3", "1/3", 0.4257], ["O", "1c", "2/3", "1/3", 0.9369], ["Se", "1a", 0, 0, 0.6931], ["S", "1b", "1/3", "2/3", 0.1945]], "relaxed_in": "r²SCAN", "starting_structure": "a calculated one from the Open Quantum Materials Database"}, "ground_state": {"method": "r²SCAN", "program": "our DFT code", "energy_above_hull_meV_per_atom": 3, "magnetic_order": "none"}, "notes_on_the_results": {"notes": ["VASP then ran HSE06 on three of the defect's structures and on the perfect cell, with the atoms held. Those are the states that were stable in r²SCAN or might become so, and the hybrid hasn't tested any other charge. The valence-band top is the perfect cell's highest level, moved by r²SCAN's step from its k-point to the true top, and the gap of 3.1 eV is HSE06's by our DFT code.", "As the Fermi level rises through the gap, the defect's charge goes from +1 to −1. (+1/−1) lies 2.48 eV above the valence-band top and 0.62 eV below the conduction-band bottom. It takes more than one electron at once (negative U), and there the charge 0 lies 0.59 eV higher by a hydrogen-like estimate.", "Counting from the valence-band top, the study from r²SCAN's energies, in the same gap, has (+1/−1) at 2.30 eV.", "At a charge of +1, it has 1 O at 0.98 Å. At a charge of −1, it has 1 Zn at 1.55 Å.", "HSE06 often makes so wide a gap too narrow, by a few tenths of an eV or, in the widest, by over 2 eV, so levels may lie further from one edge or both than is given, and one just inside the true gap may be missed."]}, "run_times": {"this_property": ["Our DFT code, r²SCAN single point (8 atoms, 72 k-points): 7 s on 4 vCPUs (AMD EPYC).", "Our DFT code, HSE06 single point (8 atoms, 72 k-points): 36 s on 16 vCPUs (AMD EPYC).", "Our DFT code, r²SCAN single point with band energies (8 atoms, 144 k-points, bands at 4 k-points): 7 s on 4 vCPUs (AMD EPYC).", "Our DFT code, r²SCAN DFPT Γ-point phonons, permittivity and Born charges with their ground state (8 atoms, 144 k-points, further k-points of its own for the field's response): 40 s on 16 vCPUs (AMD EPYC).", "pydefect, finite-size charge corrections, 16 runs: 2 to 3 s each on 4 vCPUs, summing to 35 s.", "Its runs, timed or not, include those on the perfect crystal, and the semilocal search for the defect's structures."]}}